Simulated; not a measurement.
{"formula": "Ca2Au3Ge2", "space_group": "C2/m", "property": "optical response and colour of a metal", "method": {"name": "r²SCAN", "program": "dft", "known_error": "In our tests on 21 metals, its reflectance near 633 nm missed the measured one by 4 percentage points in the median, but by 19 to 28 in copper, TiN and AuAl₂, and in an earlier test by 38 in VN."}, "notes": ["The spectrum is that of independent particles, without local fields or spin–orbit coupling. The free electrons' damping isn't calculated, but taken as 0.1 eV. The transitions between bands are smeared by 0.1 eV, and their lifetimes, which would smooth peaks and dips, are left out.", "A reflectance is a flat surface's at normal incidence, and the colour is that of its mirror reflection in daylight. They and ε are means over polarisations. The film is free-standing and has that mean ε, and the sunlight is AM1.5G. The sphere is far smaller than the wavelength, and a value for a range is a mean over photon energy.", "r²SCAN puts the filled d bands of Au too high, so any transitions from them begin too low, in a true metal by some tenths of an eV.", "The lowest plasmon is taken as the first energy at which ε₁ rises through zero with an ε₂ under 2, or under 5 if that zero is sharp. The strongest peak of energy loss can lie far higher. Over 8 eV ε₁ often grazes zero, so the plasmon can be many eV wide, and another zero could have counted. Its energy hasn't been tested against measurement."], "structure": {"cell": {"a": 10.629, "b": 4.235, "c": 7.149, "beta": 115.54}, "sites": [["Ca", "4i", 0.3634, 0, 0.2382], ["Au", "2a", 0, 0, 0], ["Au", "4i", 0.1118, 0, 0.4368], ["Ge", "4i", 0.3499, 0, 0.7879]], "relaxed_in": "r²SCAN", "starting_structure": "a calculated one from the Alexandria database"}, "values": {"unscreened_plasma_energy_of_free_electrons_eV": 3.55, "least_unscreened_plasma_energy_over_polarisations_eV": 2.76, "polarisation_of_plasmon_and_onset": "in the direction in which the crystal conducts best", "lowest_plasmon_eV": 12.59, "interband_onset_eV": null, "reflectance_percent": {"450 nm": 51, "550 nm": 56, "633 nm": 56, "650 nm": 55}, "permittivity_at_633_nm": {"ε1": -2.8, "ε2": 20}, "interband_ε2": {"0.5 eV": 37, "0.75 eV": 32, "1 eV": 41, "1.25 eV": 33, "1.5 eV": 26, "2 eV": 19, "3 eV": 12, "5 eV": 6.2}, "plasmonic_quality_−ε1/ε2_at_633_nm": 0.14, "colour_CIELAB": {"L*": 80, "a*": -1, "b*": 4, "C*": 4}, "sunlight_absorbed_by_an_opaque_piece_percent": 43, "daylight_through_a_10_nm_film_percent": 26, "width_of_hyperbolic_range_eV": 0.0, "absorption_of_a_small_sphere_in_water_um2_per_um3": {"400 to 700 nm": 16, "700 to 1350 nm": 4.9}, "mean_interband_ε2_from_800_to_2500_nm": 34}, "ground_state": {"method": "r²SCAN", "program": "dft", "energy_above_hull_meV_per_atom": 116, "magnetic_order": "none"}, "notes_on_the_results": {"notes": ["The free electrons' plasma energy is 3.55 eV (4.0 along b, 3.7 at 48° from a and 2.8 at 23° from c). The plasmon is given for light polarised in the direction in which the crystal conducts best. That polarisation's ε₁ first rises through zero at 0.63 eV, but with an ε₂ of 22 that is too damped to count as a plasmon. The lowest zero that is sharp, or has little loss, is the plasmon at 12.59 eV.", "Up to 8 eV, the mean ε₂ of the transitions between bands has a local peak of 42 at 1.0 eV. For light polarised in the direction in which the crystal conducts best, the ε₂ of the transitions between bands is already over 1 at 0.3 eV, the lowest energy that is looked at, so no onset is given. A clear window, in which it stays under 1 just above the plasmon, is looked for only where the plasmon lies under 5 eV.", "At 633 nm, by axis, ε is −15 + 24i at 57° from a, −1.9 + 23i along b and 8.2 + 12i at 31° from c. Depending on the polarisation, the reflectance runs from 40 to 70%, a contrast of 30 points.", "The absorption of a small sphere of it in water has no strong, clear peak between 0.5 and 5 eV, but rises to 77 μm² per μm³ by 5 eV. The sphere's plasmon needs ε₁ near −3.5 and a small ε₂.", "From 0.93 eV to 5.14 eV, ε₁ is negative for one polarisation and positive for another, and that is the widest of several such stretches. But to count as hyperbolic it has to be larger in size than ε₂ in both, and no such range is 0.05 eV wide. Within that stretch it comes nearest at 2.09 eV, where ε is −14 + 20i at 58° from c and 9.6 + 14i at 32° from a."]}, "run_times": {"this_property": ["r²SCAN single point with independent-particle optics (7 atoms, 450 k-points, 106 bands, k·p interpolation between the k-points): 1.9 min on 4 vCPUs (AMD EPYC)."]}}